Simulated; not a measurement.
{"formula": "Zr2GaSn", "space_group": "P2_1/m", "property": "plasma frequency and Fermi velocity", "method": {"name": "r²SCAN", "program": "The DFT code and BoltzTraP2 26.3.1", "known_error": "In our tests on 28 metals, its plasma frequencies missed the measured ones by 13% in the median and were mostly too high, most of all in the magnets Fe and FeSn, at 1.7 and 2.6 times the measured."}, "notes": ["BoltzTraP2 interpolated the bands from 872 irreducible k-points. The sums over the Fermi surface are at 300 K, without spin–orbit coupling. The plasma frequency is Drude's, unscreened. All electrons are taken to have one mean free path λ, which isn't calculated. Correlations that make electrons heavier are left out."], "structure": {"cell": {"a": 5.652, "b": 3.998, "c": 7.95, "beta": 110.14}, "sites": [["Zr", "2e", 0.1928, 0.25, 0.4213], ["Zr", "2e", 0.7301, 0.25, 0.937], ["Ga", "2e", 0.1155, 0.25, 0.7961], ["Sn", "2e", 0.6149, 0.25, 0.2911]], "relaxed_in": "r²SCAN", "starting_structure": "a calculated one from the Alexandria database"}, "values": {"plasma_frequency_eV": 3.4, "rms_fermi_velocity_1e5_m_per_s": 4.7, "resistivity_times_mean_free_path_1e-16_ohm_m2": 20.5, "lowest_plasma_frequency_eV": 2.46, "highest_plasma_frequency_eV": 4.49, "resistivity_times_mean_free_path_along_best_axis_1e-16_ohm_m2": 11.8, "resistivity_times_mean_free_path_along_worst_axis_1e-16_ohm_m2": 39.7}, "ground_state": {"method": "r²SCAN", "program": "dft", "energy_above_hull_meV_per_atom": 57, "magnetic_order": "none"}, "notes_on_the_results": {"notes": ["The plasma frequency is 4.49 eV along b, 2.90 at 6° from a and 2.46 at 6° from the normal to the ab plane, with a root mean square of 3.40. On their own k-mesh, these sums have 0.42 states per eV and atom at the Fermi level.", "The resistivity times λ is 11.8 × 10⁻¹⁶ Ω m² along b, 27.8 at 8° from a and 39.7 at 8° from the normal to the ab plane, with a harmonic mean of 20.5."]}, "run_times": {"this_property": ["r²SCAN single point with band energies, 5 runs (8 atoms, 270 k-points): from 9 s (bands at 355 k-points) to 19 s (bands at 872 k-points) on 16 vCPUs (AMD EPYC), summing to 64 s.", "BoltzTraP2, band interpolation and Boltzmann transport, 3 runs (8 atoms): from 2 s (4 bands, 126 irreducible k-points) to 4 s (5 bands, 872 irreducible k-points) on 4 vCPUs (AMD EPYC), summing to 8 s.", "Together these used 18 vCPU-minutes."]}}